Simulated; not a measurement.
{"formula": "MnNiP", "space_group": "Pnma", "property": "electric field gradients and quadrupole couplings", "method": {"name": "r²SCAN", "program": "our DFT code", "known_error": "In our tests on 74 crystals, none a known magnet or with a U, 83 quadrupole couplings lay typically 10% from the measured ones, but small ones can be far off, and in four salts with nearly degenerate d orbitals Fe's Mössbauer splittings were mostly 1.6 to 3 times too large."}, "notes": ["The gradients are for atoms at rest. Vzz is the tensor's principal value of largest size. A coupling is the size of eQVzz/h, for the isotope's tabulated quadrupole moment Q (Stone, IAEA, INDC(NDS)-0833, 2021).", "The gradient at Ni is less sure than the known error says. In our repeats of gradients over 0.3 × 10²¹ V/m² that passed our other checks, our DFT code's and VASP's sizes differed by over a quarter at 17 of 48 sites of Ni and 12 of 44 of Ir, against 4% of all others.", "The gradients are those of the magnetic state, whose order, uneven filling of the orbitals or slight distortion can give a site a gradient or an asymmetry that the structure's symmetry forbids. Where it makes a site's atoms differ, the largest is given. An NQR line leaves out the hyperfine field of that order, which would split it.", "The remaining notes are on the crystal's structure and ground state.", "r²SCAN can give a metal moments that are too large, or that the real one lacks, and can choose the wrong order.", "r²SCAN's large moments on Mn made several metals' volumes over 5% too large in our tests."], "caution": "Some of these results are doubtful; see the notes after them.", "values": {"sites": {"Mn": {"Vzz_1e21_V_per_m2": 1.85, "asymmetry": 0.71, "Vzz_axis": "along a", "isotope": "55Mn", "quadrupole_coupling_size_MHz": 14.7, "highest_NQR_line_MHz": 4.09}, "Ni": {"Vzz_1e21_V_per_m2": 1.77, "asymmetry": 0.16, "isotope": "61Ni", "quadrupole_coupling_size_MHz": 6.95, "highest_NQR_line_MHz": 3.49}, "P": {"Vzz_1e21_V_per_m2": 1.53, "asymmetry": 0.16}}}, "structure": {"cell": {"a": 5.87, "b": 3.585, "c": 6.794}, "sites": [["Mn", "4c", 0.0286, 0.25, 0.1718], ["Ni", "4c", 0.1458, 0.25, 0.5617], ["P", "4c", 0.2651, 0.25, 0.8737]], "relaxed_in": "r²SCAN", "starting_structure": "a calculated one from the Materials Project"}, "ground_state": {"method": "r²SCAN", "program": "our DFT code", "energy_above_hull_meV_per_atom": 0, "magnetic_order": "antiferromagnetic"}, "notes_on_the_results": {"notes": ["By Löwdin's projections, Mn's d orbitals hold 5.74 electrons, and dxy + dx²−y² − (dxz + dyz)/2 − dz² is +0.11, with z along the axis of Vzz. These counts move charge from anions to cations, so they compare only between sites with like neighbours, and to about 0.03 electron. A positive imbalance makes Vzz more positive, but uneven p orbitals, which aren't counted, often outweigh it.", "At Ni and P, a coarser mesh of k-points may change the gradient by up to a quarter, or by 0.04 × 10²¹ V/m² where it is small."]}, "run_times": {"this_property": ["Our DFT code, r²SCAN single point with electric field gradients, 2 runs (12 atoms, spin-polarised): 53 s (600 k-points) and 90 s (1,274 k-points) on 16 vCPUs (AMD EPYC).", "Our DFT code, r²SCAN single point (12 atoms, 600 k-points, spin-polarised): 55 s on 16 vCPUs (AMD EPYC).", "Together these used 53 vCPU-minutes."]}}